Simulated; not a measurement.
{"formula": "RbKSiTe2Se", "space_group": "C2/m", "property": "orbital make-up of the electronic states", "method": {"name": "r²SCAN+rVV10, with Löwdin's projections of the states", "program": "our DFT code", "known_error": "In our tests on 61 crystals, our DFT code and VASP agreed within 0.05 eV on a centre and 1 point on a share nine times in ten, but another choice of orbitals often changes a share by 10 to 60% of itself, and typically moves a centre by 0.1 eV, or by 0.3 for an early metal's d and 0.7 for a metal's p."}, "notes": ["Our DFT code projects the states on free atoms' orbitals, made orthogonal by Löwdin's method, and our own script averages over energy, so counts and shares are approximate.", "A shell's centre is the mean energy of the middle 80% of its filled states, over all its element's atoms, and its marks are the means around their 10% and 90% points. Its count includes its share of the bonds, so a formally empty shell has one too.", "Energies are from the valence-band top, and states are counted down to −17 eV. A shell may have gaps between its marks, so its centre is a mean and needn't be a level. Weight in a distant band can pull a mark far out, and the centre too.", "The shares of the highest filled and the lowest empty state are means over any states that are degenerate with them. Those within 0.3 eV can differ, since a flatter band nearby can outweigh that state.", "These states are calculated without spin–orbit coupling, which would split Rb 4p, Se 4p and Te 5p.", "The remaining notes are on the crystal's structure and ground state.", "Without spin–orbit coupling, a narrow gap in r²SCAN+rVV10 of a compound of Sb, Te, Hg or Tl can be too wide as well as too narrow."], "caution": "Some of these results are doubtful; see the notes after them.", "values": {"filled_shells": {"Rb 4p": {"electrons_per_atom": 6.0, "centre_eV": -10.97, "lower_mark_eV": -11.1, "upper_mark_eV": -10.8}, "K 3p": {"electrons_per_atom": 6.0, "centre_eV": -13.73, "lower_mark_eV": -13.8, "upper_mark_eV": -13.6}, "Si 3p": {"electrons_per_atom": 2.4, "centre_eV": null, "lower_mark_eV": null, "upper_mark_eV": -2.4}, "Te 5s": {"electrons_per_atom": 1.8, "centre_eV": -10.27, "lower_mark_eV": -12.0, "upper_mark_eV": -5.6}, "Te 5p": {"electrons_per_atom": 4.6, "centre_eV": -1.68, "lower_mark_eV": -4.7, "upper_mark_eV": -0.3}, "Se 4p": {"electrons_per_atom": 4.9, "centre_eV": -1.8, "lower_mark_eV": -4.5, "upper_mark_eV": -0.7}}, "shares_within_0.3_eV_of_the_valence_band_top_percent": {"Te 5p": 90, "Se 4p": 8, "the rest": 2}, "shares_within_0.3_eV_of_the_conduction_band_bottom_percent": {"Te 5p": 35, "Si 3p": 17, "Se 4p": 5, "the rest": 43}, "shares_of_the_highest_filled_state_percent": {"Te 5p": 98, "Se 4p": 1, "the rest": 1}, "shares_of_the_lowest_empty_state_percent": {"Te 5p": 34, "Si 3p": 16, "Se 4p": 3, "the rest": 47}}, "structure": {"cell": {"a": 13.838, "b": 7.406, "c": 10.177, "beta": 124.17}, "sites": [["Rb", "4i", 0.199, 0, 0.8387], ["K", "4i", 0.4177, 0, 0.6192], ["Si", "4i", 0.1294, 0, 0.1944], ["Te", "4g", 0, 0.2539, 0], ["Te", "4i", 0.116, 0, 0.4255], ["Se", "4i", 0.3047, 0, 0.2348]], "relaxed_in": "r²SCAN+rVV10", "starting_structure": "a calculated one from the Open Quantum Materials Database"}, "ground_state": {"method": "r²SCAN+rVV10", "program": "our DFT code", "energy_above_hull_meV_per_atom": 22, "magnetic_order": "none"}, "notes_on_the_results": {"notes": ["Part of Si 3p lies far down, among the s bands, which pull its lower mark down to −11.5 eV, and can pull its centre too, which comes out at −4.99 eV, so neither is given as a value.", "The highest energy at which Rb 4p holds most of the states is −10.80 eV, with no empty range between that and the next filled states. The highest energy at which K 3p holds most of the states is −13.65 eV, and the next band begins 0.50 eV above that.", "The rest of the states lies in shells that aren't named, such as most elements' outer s, or in no orbital, as between the atoms. At the conduction-band bottom it is so large that the named shells are a poor description. Most metals' empty p shells aren't projected on, so their neighbours' counts and shares take in part of that weight."]}, "run_times": {"this_property": ["Our DFT code, r²SCAN+rVV10 single point with density of states (12 atoms, 4×4×4 k-mesh, 9×9×9 k-mesh for the density of states): 1.8 min on 16 vCPUs (Intel Xeon)."]}}